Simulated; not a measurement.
{"formula": "La3Au3In8", "space_group": "C2/m", "property": "Bader charges", "method": {"name": "r²SCAN, with Bader's analysis of the density", "program": "our DFT code", "known_error": "In our tests on over 100 crystals, our DFT code's and VASP's mean charges of an element differed by 0.01 e in the median, and by about 0.3 e at most, in perchlorates, where our DFT code's match a calculation with all the electrons."}, "notes": ["Sites are numbered by element in the order of the structure's list, and are given only where an element's atoms differ by 0.05 e or more.", "A Bader charge is not an oxidation state: in a salt it's usually smaller, and in an alloy it also counts how the atoms share the space.", "Our own script averages the atoms' charges, and gives any maximum of the density on a bond between two like atoms of a non-metal or metalloid to those atoms.", "Electrons between the atoms, as in an electride, count as an atom's unless the density has a maximum there.", "The values leave out spin–orbit coupling."], "values": {"mean_charges_e": {"La": 1.45, "Au": -1.18, "In": -0.1}, "charges_of_unlike_sites_e": {"Au1": -0.98, "Au2": -1.29, "In1": -0.27, "In2": 0.1, "In3": -0.32, "In4": 0.09}, "mean_basin_volumes_Å3": {"La": 24.2, "Au": 27.4, "In": 24.3}}, "structure": {"cell": {"a": 17.296, "b": 4.775, "c": 10.512, "beta": 126.36}, "sites": [["La", "2a", 0, 0, 0], ["La", "4i", 0.2996, 0, 0.3128], ["Au", "2c", 0, 0, 0.5], ["Au", "4i", 0.348, 0, 0.7053], ["In", "4i", 0.1446, 0, 0.859], ["In", "4i", 0.1485, 0, 0.4285], ["In", "4i", 0.3455, 0, 0.962], ["In", "4i", 0.4979, 0, 0.3155]], "relaxed_in": "r²SCAN", "starting_structure": "a calculated one from the Alexandria database"}, "ground_state": {"method": "r²SCAN", "program": "our DFT code", "energy_above_hull_meV_per_atom": 46, "magnetic_order": "none"}, "run_times": {"this_property": ["Our DFT code, r²SCAN single point with Bader charges (14 atoms, 288 k-points): 21 s on 16 vCPUs (AMD EPYC)."]}}